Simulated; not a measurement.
{"step": "HN(CH3)2* → N(CH3)2* + H*", "face": "θ-CuAl₂(001)", "about": "Part of a network of reactions for the thermal atomic layer deposition of CuAl2 on itself. The slab was cut from the crystal at rev-vdW-DF2's lattice (a = 6.044, c = 4.870 Å), and is 7.1 Å thick, with its lowest 55% of atoms held and Al outermost. In rev-vdW-DF2 it had the lowest surface energy of 29 endings of 9 low-index faces that aren't polar, each in its smallest cell, at chemical potentials midway between those of the film's equilibria with its two neighbouring solids. In rev-vdW-DF2's tests of this slab with Cl, CO and an adatom, a finer k-mesh than the energies' moved an energy of adsorption by up to 0.07 eV (5.8%), a wider cell (where the site was the same) by 0.02 eV (1.8%), and more held layers by 0.10 eV (8.0%), where the percentages are of those energies' mean size. The film is taken to be this form of the crystal, though it may grow in another, or be amorphous.", "method": "Plane-wave PAW DFT in our DFT code. rev-vdW-DF2 made the structures and vibrations, from starts that learned potentials proposed, and r²SCAN+rVV10, optB88-vdW and RPBE are single points on those structures. optB88-vdW is close kin to rev-vdW-DF2, so their agreement shows little, and RPBE has no dispersion, so it binds large fragments too weakly. A star marks what is adsorbed. Each fragment is alone in its cell on a clean face, where a film that grows is crowded and rough. Energies are electronic, with no zero-point energy unless they say so. The slab is Al64Cu24, with its lowest 48 atoms held, in a cell of 1.46 nm² by 25 Å, with a dipole correction. Its k-mesh is 3×3 for structures and 3×3 for energies, which are extrapolated from a Gaussian smearing of 0.2 eV. Each energy had a search for lower electronic states. rev-vdW-DF2's also tested for a magnet, and the other methods have spin only where it found one. Wavenumbers are with the slab held still, so by the reduced mass the stretch of a bond to one of its atoms is too low, by up to about half where that atom is much the lighter. Reactants and products are each at their lowest found, and apart, from runs that aren't among those timed here. Free molecules and solids were relaxed in rev-vdW-DF2 too, in cells and meshes of their own, and each method has one cutoff for them and the slab. Atoms count as bonded within 1.22 times the sum of their covalent radii plus 0.1 Å, and hollows of different stacking aren't told apart.", "search": "The learned potential PET-MAD began 18 scans and 40 guesses with the bonds half made, and refined the lowest, which it also tried at 24 other places. Another learned potential climbed from 32 copies of the lowest tops. DFT tried 3 of the lowest paths, and a lower one may exist. Moves between sites and conformers are taken to be faster than the step. One calculator jumped between all these structures, which is the likely cause of any warning on its trajectory's energy.", "known_errors": ["Against 15 barriers of small molecules on Ru, Rh, Ir and NiAl, derived from measurements (three are those of functionals that match molecular beams, one of them RPBE), the mean absolute error was 0.41 eV (46% of the mean size) in rev-vdW-DF2, 0.50 (55%) in r²SCAN+rVV10, 0.35 (39%) in optB88-vdW and 0.16 (18%) in RPBE. On average rev-vdW-DF2 put the 7 from the gas 0.56 eV (77%) too low, the 5 splittings on the surface 0.29 eV (31%) too low and the 3 recombinations 0.28 eV (22%) too high. In rev-vdW-DF2, 29 differences between them of over 0.2 eV (0.87 on average) were 58% off, and 86% had the right sign. So rev-vdW-DF2 missed our pass mark (0.2 eV and 25%, with differences under 50% off and 85% right in sign). RPBE met it. Trends between faces are barely tested. No measured case had a halogen, a precursor or a large ligand, or was on Mo or a silicide.", "A random 162 steps were searched again on PET-MAD alone, about three times as hard and from another seed. In rev-vdW-DF2 its top was over 0.1 eV lower (about 14% of a typical barrier) in 24, and that much higher in 11. Only 10 of the lower ones were converged saddles that lead to the products, and those were at most 0.5 eV lower.", "As a test of the program alone, VASP made r²SCAN+rVV10 single points on the same structures for 1099 steps of smaller fragments without spin. Its barriers differed from our DFT code's by a mean 0.004 eV (0.6% of their mean size), and by at most 0.03."], "outcome": "The top is a saddle that was converged on DFT's forces, with a negative curvature along its mode. DFT relaxations from its two sides gave the structures before and after it. Those could stop at 0.05 eV/Å, so either may be a shelf and no true minimum.", "top_above_the_reactants_eV": {"rev-vdW-DF2": 0.9, "r²SCAN+rVV10": 0.98, "optB88-vdW": 0.88, "RPBE": 1.0, "range": "0.12 eV, 13% of their mean size (0.10 eV without RPBE)"}, "top_above_the_free_molecule_eV": {"rev-vdW-DF2": -0.32, "r²SCAN+rVV10": -0.35, "optB88-vdW": -0.36, "RPBE": 0.44, "range": "0.80 eV, 218% of their mean size (0.04 eV without RPBE)", "signs": "differ, but only by RPBE's"}, "reaction_energy_eV": {"rev-vdW-DF2": 0.08, "r²SCAN+rVV10": 0.03, "optB88-vdW": -0.01, "RPBE": 0.22, "range": "0.23 eV, of values near zero (0.09 eV without RPBE)", "signs": "too near zero to tell"}, "rates": {"about": "By transition-state theory, at kT/h over the highest in free energy of the top and the two sides, with no tunnelling, diffusion or count of equivalent paths. Where two fragments meet, a constant is per site, and is to be multiplied by both coverages. The adsorbate's atoms vibrate harmonically on a rigid slab, with imaginary modes and those under 50 cm⁻¹ raised to that, which understates the entropy of what is loosely bound.", "°C": [200, 300, 400], "forward": {"rev-vdW-DF2_zero_point_change_to_the_top_eV": -0.25, "rev-vdW-DF2_prefactor_over_the_top_at_300_°C_per_s": "8.1e+12", "log10_rate_constant_per_s": {"rev-vdW-DF2": [5.9, 7.2, 8.2], "r²SCAN+rVV10": [5.1, 6.5, 7.6], "optB88-vdW": [6.1, 7.3, 8.2], "RPBE": [4.9, 6.4, 7.4], "range": [1.2, 0.9, 0.8], "range_without_RPBE": [1.0, 0.8, 0.6]}}, "backward": {"rev-vdW-DF2_zero_point_change_to_the_top_eV": -0.04, "rev-vdW-DF2_prefactor_over_the_top_at_300_°C_per_s": "1.0e+13", "log10_rate_constant_per_s": {"rev-vdW-DF2": [4.7, 6.2, 7.2], "r²SCAN+rVV10": [3.4, 5.1, 6.3], "optB88-vdW": [3.9, 5.6, 6.7], "RPBE": [5.1, 6.5, 7.5], "range": [1.7, 1.4, 1.2], "range_without_RPBE": [1.3, 1.1, 0.9]}}, "from_the_gas": {"about": "Of an ideal gas that is trapped at every collision, and then either leaves or takes this step, on 15 sites a nm².", "collisions_per_site_and_s_at_10_Pa": [12000.0, 11000.0, 10000.0], "log10_chance_per_collision": {"rev-vdW-DF2": [0.0, -0.2, -0.4], "r²SCAN+rVV10": [0.0, -0.1, -0.3], "optB88-vdW": [0.0, -0.1, -0.2], "RPBE": [-7.1, -6.4, -5.9], "range": [7.1, 6.3, 5.7], "range_without_RPBE": [0.0, 0.1, 0.2]}}}, "in_rev-vdW-DF2": {"apart": {"HN(CH3)2*": "N to 1 Al", "N(CH3)2*": "N to 2 Al", "H*": "H to 1 Al"}, "along_the_path": {"before": {"eV_against_the_top_on_the_structures_mesh": -0.91, "parting_N5–H6_Å": 1.04, "bonded": "N to 1 Al"}, "top": {"eV_against_the_top_on_the_structures_mesh": 0.0, "parting_N5–H6_Å": 1.59, "bonded": "N to 1 Al; H to 2 Al"}, "after": {"eV_against_the_top_on_the_structures_mesh": -0.53, "parting_N5–H6_Å": 2.72, "bonded": "N to 1 Al; H to 2 Al"}}, "at_the_top": {"bonds_to_the_slab_Å": {"N5–Al(s)": [1.92], "H6–Al(s)": [1.99, 1.99]}, "own_bonds_Å": {"C1–N5": 1.46, "N5–C7": 1.46}, "bader_charge_e": -1.19, "bader_charges_e": {"C1": 0.32, "N5": -1.26, "C7": 0.32}, "work_function_eV": {"clean": 4.06, "with_it": 3.8}, "largest_move_of_a_slab_atom_Å": 0.33, "wavenumbers_cm-1": "1089i 85 89 97 162 165 232 247 334 481 812 913 959 1031 1065 1123 1135 1214 1378 1405 1417 1431 1431 1450 2875 2881 2921 2927 2977 2979", "structure_Å": "C1 0.00 0.00 2.86; H2 0.63 0.62 3.52; H3 -0.60 0.67 2.22; H4 -0.69 -0.58 3.49; N5 0.83 -0.87 2.03; H6 1.81 0.10 1.23; C7 1.70 -1.70 2.86; H8 2.37 -2.30 2.22; H9 1.11 -2.40 3.49; H10 2.32 -1.08 3.52; Al(s) 0.21 -1.49 0.32; Al(s) 3.25 -0.36 -0.05; Al(s) 1.35 1.54 -0.06"}}, "notes": ["No barrier was sought between the gas and its adsorbed state."], "run_times": ["a search for a fragment's poses with the learned potential PET-MAD (98 atoms): 626 s on 16 vCPUs (AMD EPYC).", "a search for a step's saddles with the learned potential PET-MAD (98 atoms): 1,077 s on 16 vCPUs (AMD EPYC).", "rev-vdW-DF2 search for a saddle and its ends in our DFT code, with the learned potential PET-MAD choosing the steps (98 atoms): 1,169 s on 16 vCPUs (AMD EPYC).", "rev-vdW-DF2 relaxation of a slab in our DFT code (88 atoms): 45 s on 16 vCPUs (AMD EPYC).", "rev-vdW-DF2 single point on a slab in our DFT code, with a search for lower electronic states, 3 runs (88 to 98 atoms): 29 to 344 s each on 16 vCPUs (AMD EPYC).", "r²SCAN+rVV10 single point on a slab in our DFT code, with a search for lower electronic states, 2 runs (88 to 98 atoms): 112 to 201 s each on 16 vCPUs (AMD EPYC).", "optB88-vdW single point on a slab in our DFT code, with a search for lower electronic states, 2 runs (88 to 98 atoms): 32 to 71 s each on 16 vCPUs (AMD EPYC).", "RPBE single point on a slab in our DFT code, with a search for lower electronic states, 2 runs (88 to 98 atoms): 34 to 60 s each on 16 vCPUs (AMD EPYC).", "searches for saddles and their ends with a learned potential, and not DFT (98 atoms): 23 s on one shared H100.", "rev-vdW-DF2 force constants of an adsorbate by finite differences in our DFT code, 2 runs (98 atoms): 1,015 to 1,162 s each on 16 vCPUs (AMD EPYC)."]}